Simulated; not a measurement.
{"material": "amorphous Si₅₅Ca₃₆Mg₉ oxide", "nominal_atomic_percent": {"Ca": 14.12, "Mg": 3.53, "O": 60.78, "Si": 21.57}, "how_its_cells_were_made": "The learned potential PET-MAD-S 1.6 cooled 6 melts of about 100 atoms (starting temperature 3500 to 4100 K) at 76 to 91 K/ps, with its pressure corrected to DFT's, to 45% of their starting temperature, and then to 300 K in a few ps. VASP, in r²SCAN+rVV10 without spin, then relaxed each glass's atoms and volume at 0 K. Springs kept the hot anions from pairing. So fast a quench leaves more disorder than a real glass has, and the composition may really crystallise or unmix.", "cell": "Number 3 of 6. One cell's values scatter about the glass's.", "atoms_in_the_cell": {"Ca": 14, "Mg": 4, "O": 60, "Si": 21}, "structure": {"method": "A learned potential's quench, last relaxed in r²SCAN+rVV10 by our DFT code.", "cubic_cell_side_angstrom": 11.032, "positions_angstrom": {"Ca": [[0.66, 6.25, 2.53], [6.02, 4.8, 1.67], [7.81, 2.83, 10.6], [5.58, 10.55, 3.8], [2.04, 0.88, 3.36], [3.6, 10.15, 0.05], [1.15, 2.46, 0.08], [3.73, 2.32, 6.68], [10.29, 5.49, 10.33], [0.87, 3.98, 5.24], [0.81, 8.3, 5.78], [10.49, 0.36, 5.9], [6.11, 4.41, 7.56], [9.86, 0.26, 9.28]], "Mg": [[7.68, 7.68, 1.89], [1.62, 7.61, 9.51], [7.32, 8.02, 4.88], [4.84, 1.65, 1.53]], "O": [[5.73, 1.8, 3.34], [10.28, 4.2, 7.22], [3.91, 1.2, 10.71], [7.14, 3.99, 3.76], [2.2, 9.44, 9.49], [5.46, 8.49, 5.03], [3.96, 5.67, 0.34], [3.07, 8.96, 6.06], [3.1, 2.56, 2.05], [7.98, 3.7, 8.46], [1.98, 4.76, 3.32], [4.53, 7.93, 10.21], [0.26, 10.09, 7.74], [8.98, 7.18, 0.23], [10.76, 6.22, 5.65], [5.62, 3.19, 5.78], [7.62, 6.55, 3.58], [4.98, 8.68, 7.68], [8.2, 4.61, 1.0], [0.67, 7.55, 0.43], [5.93, 7.02, 1.33], [10.2, 8.65, 2.37], [5.58, 3.07, 0.2], [3.89, 5.58, 8.72], [1.52, 10.75, 5.21], [1.02, 0.78, 9.6], [8.3, 5.27, 5.81], [5.76, 10.92, 1.16], [8.89, 8.87, 9.09], [5.0, 2.74, 8.61], [9.57, 4.82, 3.39], [7.84, 0.63, 10.46], [7.79, 9.17, 3.35], [10.11, 3.12, 9.73], [10.86, 4.46, 1.2], [1.85, 7.0, 7.63], [9.96, 9.39, 4.92], [4.63, 4.17, 3.46], [2.66, 0.21, 7.54], [1.5, 9.74, 1.58], [5.97, 9.92, 9.73], [2.7, 2.68, 4.63], [9.4, 0.13, 3.04], [10.24, 9.67, 0.0], [1.8, 7.98, 3.57], [9.58, 1.66, 7.53], [3.45, 8.05, 1.45], [2.52, 4.44, 6.78], [9.26, 6.46, 8.03], [7.92, 8.24, 6.64], [1.59, 5.66, 10.02], [4.19, 0.32, 5.47], [9.17, 2.52, 2.08], [4.16, 6.54, 6.36], [10.8, 2.01, 4.25], [6.84, 7.37, 8.95], [3.55, 10.17, 2.9], [7.68, 9.27, 0.49], [3.09, 3.53, 10.22], [0.42, 1.27, 1.8]], "Si": [[0.18, 8.92, 1.09], [8.21, 7.76, 8.08], [2.9, 10.6, 6.02], [4.47, 8.14, 6.22], [9.7, 5.63, 6.65], [10.25, 1.51, 2.81], [1.53, 10.64, 8.62], [2.6, 8.92, 2.59], [5.62, 8.46, 9.11], [9.35, 9.61, 3.47], [8.16, 5.17, 4.17], [9.47, 3.11, 8.21], [4.46, 2.58, 10.1], [3.06, 3.58, 3.32], [6.8, 10.59, 11.02], [3.08, 5.13, 10.07], [8.96, 8.66, 10.71], [9.45, 4.1, 1.88], [2.96, 5.87, 7.32], [5.76, 3.16, 4.2], [4.52, 7.18, 0.64]]}}, "density": {"method": "The volume that VASP's r²SCAN+rVV10 gave after the learned potential's quench.", "known_error": "It was 4% from the measured density (root mean square) in 45 oxide glasses and dense films.", "g_per_cm3": 2.73}, "thermal_conductivity": {"method": "Calculated by the harmonic theory of Allen and Feldman, in r²SCAN+rVV10 without spin, by our plane-wave PAW DFT code. That relaxed the cell's atoms again at its volume, to 0.003 eV/Å, and found its force constants by perturbation theory, at 500 eV and Γ. They were interpolated to 4×4×4 wavevectors, with the long-ranged forces of the Born charges. A mode's diffusivity sums its couplings to the others by the heat flux, and we gave that sum's delta function a Gaussian's standard deviation of 1.3 meV, which is four spacings of the lower half of the modes. The modes have Bose–Einstein statistics, and the structure is frozen at every temperature. Anharmonicity, the long free paths of sound waves, any electrons' heat and a film's interfaces are left out.", "known_error": "It usually reads low, and it failed its check on films. For about 55 bulk oxide glasses at room temperature, it gave a median 0.8 of the measured value, and 0.65 to 1.1 for eight in ten. About a quarter of those were measured as diffusivities, which we multiplied by our own heat capacities. For 19 oxide and nitride films the median was 0.8 too, but that range was 0.5 to 1.6, and it predicted the changes between one laboratory's films no better than assuming none. In–Zn and In–Ga–Zn oxides read 0.45 to 0.75, and no oxide of Hf or Zr could be checked. Other temperatures are nearly unchecked, and the cold values can be much lower still, as Si₃N₄'s was at 100 K.", "at_300_k_w_per_m_k": 0.863, "along_x_y_and_z_at_300_k_w_per_m_k": [0.833, 0.863, 0.892], "by_temperature_w_per_m_k": {"100 K": 0.462, "150 K": 0.631, "200 K": 0.739, "250 K": 0.811, "300 K": 0.863, "400 K": 0.93, "500 K": 0.97, "600 K": 0.996}}, "dielectric_response": {"method": "Perturbation theory in r²SCAN+rVV10 by our DFT code, on a shifted 2×2×2 mesh, with the ions' part from the harmonic modes at Γ. One soft mode can dominate that part in a cell.", "known_error": "These weren't themselves checked against measurements. In 356 oxide cells both constants were a median 2% above those of a method in VASP, whose static constant erred by about 25% against measured oxides. That one was 1.6 to 1.8 times too high for five of nine films with much La or Zr, and only 0.4 to 0.6 of the four highest measured constants, those of Nb₂O₅, SrTa₂O₆, LaLuO₃ and a bismuth borate.", "electronic_dielectric_constant": 2.59, "static_dielectric_constant": 7.63, "mean_born_charges_e": {"Ca": 2.35, "Mg": 2.01, "O": -1.75, "Si": 3.04}}, "run_times": ["r²SCAN+rVV10 relaxation, perturbation theory with a field and Allen–Feldman sums in our DFT code (99 atoms): 520 s on 16 vCPUs (AMD EPYC)."]}